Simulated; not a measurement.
{"formula": "CaPdAu11", "space_group": "C2/m", "property": "plasma frequency and Fermi velocity", "method": {"name": "r²SCAN", "program": "The DFT code and BoltzTraP2 26.3.1", "known_error": "In our tests on 28 metals, its plasma frequencies missed the measured ones by 13% in the median and were mostly too high, most of all in the magnets Fe and FeSn, at 1.7 and 2.6 times the measured."}, "notes": ["BoltzTraP2 interpolated the bands from 15014 irreducible k-points. The sums over the Fermi surface are at 300 K, without spin–orbit coupling. The plasma frequency is Drude's, unscreened. All electrons are taken to have one mean free path λ, which isn't calculated. Correlations that make electrons heavier are left out."], "values": {"plasma_frequency_eV": 5.34, "rms_fermi_velocity_1e5_m_per_s": 8.9, "resistivity_times_mean_free_path_1e-16_ohm_m2": 16.0, "lowest_plasma_frequency_eV": 4.27, "highest_plasma_frequency_eV": 5.82, "resistivity_times_mean_free_path_along_best_axis_1e-16_ohm_m2": 13.9, "resistivity_times_mean_free_path_along_worst_axis_1e-16_ohm_m2": 23.1}, "structure": {"cell": {"a": 5.689, "b": 13.261, "c": 7.07, "beta": 112.57}, "sites": [["Ca", "2a", 0, 0, 0], ["Pd", "2c", 0, 0, 0.5], ["Au", "2d", 0, 0.5, 0.5], ["Au", "4e", 0.25, 0.25, 0], ["Au", "8j", 0.1115, 0.3926, 0.2172], ["Au", "8j", 0.16, 0.1702, 0.3479]], "relaxed_in": "r²SCAN", "starting_structure": "a calculated one from the Alexandria database"}, "ground_state": {"method": "r²SCAN", "program": "dft", "energy_above_hull_meV_per_atom": 28, "magnetic_order": "none"}, "notes_on_the_results": {"notes": ["The plasma frequency is 5.82 eV at 7° from the normal to the ab plane, 5.78 along b and 4.27 at 7° from a, with a root mean square of 5.34. On their own k-mesh, these sums have 0.26 states per eV and atom at the Fermi level.", "The resistivity times λ is 23.1 × 10⁻¹⁶ Ω m² at 5° from a and 13.9 across that direction, with a harmonic mean of 16.0."]}, "run_times": {"this_property": ["r²SCAN single point with band energies, 37 runs (13 atoms, 240 k-points): from 20 s (bands at 114 k-points) to 2.1 min (bands at 790 k-points) on 16 vCPUs, summing to 36 min.", "BoltzTraP2, band interpolation and Boltzmann transport, 4 runs (13 atoms, 5 bands): from 8 s (745 irreducible k-points) to 28 s (1,845 irreducible k-points) on 4 vCPUs (AMD EPYC), summing to 55 s.", "BoltzTraP2, band interpolation and Boltzmann transport, 2 runs (13 atoms, 5 bands): 96 s (5,325 irreducible k-points) and 11 min (15,014 irreducible k-points) on 32 vCPUs.", "Together these used 17 vCPU-hours."]}}